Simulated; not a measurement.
{"formula": "Pt3Sb2", "space_group": "P-3m1", "property": "electric field gradients and quadrupole couplings", "method": {"name": "r²SCAN", "program": "dft", "known_error": "These runs use's own PAW data, which differ from the ground state's."}, "notes": ["The gradients are for atoms at rest. Vzz is the tensor's principal value of largest size. A coupling is the size of eQVzz/h, for the isotope's tabulated quadrupole moment Q (Stone, IAEA, INDC(NDS)-0833, 2021). A site's number counts its element's sites in the structure's order.", "Spin–orbit coupling is left out, which can move the gradients at and beside Pt and Sb. In our tests it moved some heavy elements' by next to nothing, and Bi's in Bi₂Se₃ by over half."], "caution": "Some of these results are doubtful; see the notes after them.", "structure": {"cell": {"a": 4.47, "c": 5.778}, "sites": [["Pt", "1a", 0, 0, 0], ["Pt", "2d", "1/3", "2/3", 0.2158], ["Sb", "2d", "1/3", "2/3", 0.7086]], "relaxed_in": "r²SCAN", "starting_structure": "a calculated one from the Alexandria database"}, "values": {"sites": {"Pt1": {"Vzz_1e21_V_per_m2": 6.44, "asymmetry": 0.0, "Vzz_axis": "along c"}, "Pt2": {"Vzz_1e21_V_per_m2": 10.6, "asymmetry": 0.0, "Vzz_axis": "along c (towards a neighbouring Sb)"}, "Sb": {"Vzz_1e21_V_per_m2": 16.8, "asymmetry": 0.0, "isotope": "121Sb", "quadrupole_coupling_size_MHz": 221, "highest_NQR_line_MHz": 66.2}}}, "ground_state": {"method": "r²SCAN", "program": "dft", "energy_above_hull_meV_per_atom": 90, "magnetic_order": "none"}, "notes_on_the_results": {"notes": ["At Pt1, a coarser mesh of k-points changes the gradient by 6%.", "By Löwdin's projections in the DFT code, Pt1's d orbitals hold 9.14 electrons, and dxy + dx²−y² − (dxz + dyz)/2 − dz² is −0.07, with z along the axis of Vzz; Pt2's d orbitals hold 9.07 electrons, and dxy + dx²−y² − (dxz + dyz)/2 − dz² is −0.06, with z along the axis of Vzz. These counts move charge from anions to cations, so they compare only between sites with like neighbours, and to about 0.03 electron. A positive imbalance makes Vzz more positive, but uneven p orbitals, which aren't counted, often outweigh it.", "The gradient at Pt1 and Pt2 is what is left of large parts that cancel.", "At Sb, a coarser mesh of k-points may change the gradient by up to a quarter, or by 0.04 × 10²¹ V/m² where it is small.", "We haven't compared a gradient at Pt1 and Pt2 with measurement, so the known error doesn't cover it.", "The remaining notes are on the crystal's structure and ground state.", "The crystal lies 90 meV per atom above another structure of this formula, one from our own calculations in space group R32.", "Another structure of this formula, one from the Materials Project in space group Ibam, lies 82 meV per atom below the crystal."]}, "run_times": {"this_property": ["r²SCAN single point with electric field gradients (5 atoms, 3,888 k-points): 44 s on 4 vCPUs (Intel Xeon).", "r²SCAN single point with electric field gradients on a coarser k-mesh as a check (5 atoms, 2,156 k-points): 67 s on 4 vCPUs (Intel Xeon).", "r²SCAN single point (5 atoms, 972 k-points): 22 s on 4 vCPUs (Intel Xeon).", "Together these used 8.9 vCPU-minutes."]}}